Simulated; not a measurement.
{"formula": "Na5LaW4O16", "space_group": "I4_1/a", "property": "spin–orbit splittings at the band edges", "method": {"name": "r²SCAN with spin–orbit coupling", "program": "dft", "known_error": "In our tests on 11 semiconductors with no atom heavier than tellurium, r²SCAN's split-off energies were typically 5% under the measured ones (in Carrier and Wei, arXiv:cond-mat/0403409), while its gaps are usually too narrow, and its spin splittings have had only one test against measurement (Sakano et al., arXiv:1205.3005)."}, "notes": ["The bands, and so the gap, were made self-consistent with spin–orbit coupling, with no atom moved.", "The crystal has an inversion, which with time reversal keeps every level twofold, so no band's spins are split.", "The remaining notes are on the crystal's structure and ground state.", "In a wide-gap oxide of Ti, V, Nb, Ta, Mo or W, the gap in r²SCAN is typically 0 to 15% below the measured edge of absorption, by our tests."], "structure": {"origin_choice": 2, "cell": {"a": 11.637, "c": 11.447}, "sites": [["Na", "4a", 0, 0.25, 0.125], ["Na", "16f", 0.1226, 0.0449, 0.8404], ["La", "4b", 0, 0.25, 0.625], ["W", "16f", 0.0973, 0.0691, 0.3572], ["O", "16f", 0.0268, 0.3989, 0.2727], ["O", "16f", 0.0607, 0.3677, 0.7972], ["O", "16f", 0.086, 0.4358, 0.5624], ["O", "16f", 0.183, 0.4663, 0.9877]], "relaxed_in": "r²SCAN", "starting_structure": "a calculated one from the Materials Project"}, "values": {"r²SCAN_gap_without_the_coupling_eV": 5.24, "r²SCAN_gap_with_the_coupling_eV": 5.2, "valence_top_at": "Γ", "conduction_bottom_at": "Γ", "valence_spin_splitting_meV": 0, "valence_spin_splitting_coefficient_α_eV_Å": 0, "conduction_spin_splitting_meV": 0, "conduction_spin_splitting_coefficient_α_eV_Å": 0}, "ground_state": {"method": "r²SCAN", "program": "dft", "energy_above_hull_meV_per_atom": 8, "magnetic_order": "none"}, "notes_on_the_results": {"notes": ["Without the coupling, neither edge is a threefold level that lies clear of the other bands, so no split-off energy is given."]}, "run_times": {"this_property": ["r²SCAN+SOC single point with band energies (52 atoms, 16 k-points, with a search for the band edges over many further k-points): 80 s on 16 vCPUs (AMD EPYC)."]}}